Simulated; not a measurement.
{"formula": "TaSe2", "space_group": "Fmm2", "property": "effective masses", "method": {"name": "r²SCAN+rVV10 without spin–orbit coupling or phonons, as the bare bands' conductivity masses, averaged over each edge's carriers at 300 K", "program": "The DFT code and BoltzTraP2 26.3.1", "known_error": "We have no test on magnets, whose masses depend strongly on the functional."}, "notes": ["The layers lie in the ac plane.", "A carrier's mass is the harmonic mean over directions.", "The distance to the next band is the least at one k-point, among the states within 0.1 eV of the edge.", "The moments are held in their order, which a real crystal may have lost at 300 K. Another order, even of nearly the same energy, can halve or double a heavy mass.", "The magnetic cell is 4 times as large as the crystal's primitive cell. That folds the bands, so the next band can be the same one, brought from another wavevector.", "The remaining notes are on the crystal's structure and ground state.", "The magnetic orders were compared without spin–orbit coupling, which is strong on Ta, and can change which is lowest.", "r²SCAN+rVV10 can choose the wrong magnetic order, or give one to a crystal that really has none."], "caution": "Some of these results are doubtful; see the notes after them.", "structure": {"cell": {"a": 3.463, "b": 13.163, "c": 5.955}, "sites": [["Ta", "4a", 0, 0, 0], ["Se", "8c", 0, 0.1266, 0.3329]], "relaxed_in": "r²SCAN+rVV10", "starting_structure": "a calculated one from the Open Quantum Materials Database"}, "values": {"electron_mass_mₑ": 1.7, "electron_masses_by_direction_mₑ": {"along a": 1.1, "along c": 1.8, "along b": 4.0}, "electron_mass_within_layers_mₑ": 1.4, "electron_density_of_states_mass_mₑ": 2.7, "effective_density_of_conduction_states_at_300_K_per_cm3": 1.1e+20, "distance_to_the_next_conduction_band_of_its_spin_eV": 0.24, "hole_mass_mₑ": 1.4, "hole_masses_by_direction_mₑ": {"along a": 0.76, "along c": 2.1, "along b": 2.5}, "hole_mass_within_layers_mₑ": 1.1, "hole_density_of_states_mass_mₑ": 5.5, "effective_density_of_valence_states_at_300_K_per_cm3": 3.2e+20, "distance_to_the_next_valence_band_of_its_spin_eV": 0.14}, "ground_state": {"method": "r²SCAN+rVV10", "program": "dft", "energy_above_hull_meV_per_atom": 0, "magnetic_order": "antiferromagnetic"}, "notes_on_the_results": {"notes": ["Spin–orbit coupling, which is left out, takes much of r²SCAN+rVV10's gap, so the real masses may be far from these, and even several times lighter.", "The gap of these bands, 0.16 eV, is well under HSE06's, 0.49, but HSE06 can overstate the gaps of such compounds, so either may be the nearer.", "The real crystal may be a metal, without these band edges.", "The remaining notes are on the crystal's structure and ground state.", "The crystal's relaxation moved far from the starting structure.", "The crystal's relaxation began in space group Cmm2 with 6 atoms in the primitive cell, and ended within 0.03 Å of the higher symmetry of space group Fmm2.", "Calculated moments can open a gap as narrow as this crystal's in one that is really a metal, as r²SCAN's do in TaSe₂, though a real gap may also be wider."]}, "run_times": {"this_property": ["r²SCAN+rVV10 single point with band energies, 7 runs (12 atoms, 375 k-points, spin-polarised): from 30 s (bands at 2 k-points) to 1.9 min (bands at 255 k-points) on 16 vCPUs (Intel Xeon), summing to 8.5 min.", "BoltzTraP2, band interpolation and Boltzmann transport (12 atoms, 10 bands, 543 irreducible k-points): 15 s on 4 vCPUs (AMD EPYC).", "Together these used 2.3 vCPU-hours."]}}